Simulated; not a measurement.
{"property": "core-level binding energies and their shifts (XPS)", "surface": "bare CoSi₂(111), ending in a Si–Co–Si trilayer", "species": "BCl3 (boron trichloride), adsorbed whole. Its B is bonded to 1 Co of the surface; 3 of its Cl are each bonded to 1 Si of the surface.", "structure_from": "r²SCAN+rVV10 in our DFT code relaxed it, after a search with a learned potential. It's the lowest structure found in which the adsorbate stays whole, but the search also met a lower product of a reaction. In that functional it lies at -0.66 eV from the clean slab and the free adsorbate.", "series": ["Core levels after adsorption of chlorinating gases on bare CoSi₂(111), ending in a Si–Co–Si trilayer, changing the gas", "Core levels after adsorption of compounds of B on bare CoSi₂(111), ending in a Si–Co–Si trilayer, changing the ligands", "Core levels after adsorption of the compounds MCl3 on bare CoSi₂(111), ending in a Si–Co–Si trilayer, changing the central atom M", "Core levels after adsorption of BCl3 on bare silicides and aluminides, changing the compound"], "slab": "The slab was cut from the bulk crystal, with 3 Si–Co–Si trilayers. The lowest is held at the bulk's places. Here its cell has 54 Si, 27 Co, B and 3 Cl in all, on 1.10 nm², which makes 0.91 of the added species per nm².", "definition": "A binding energy is the energy that takes one electron out of that atom's core shell, with the other electrons relaxed and the nuclei held, as in the main line of an X-ray photoelectron spectrum (XPS). It counts from the Fermi level. For a shift from a gas, the clean face's work function is added. A shift is this line less the other, so that a positive one is a higher binding energy. Its initial-state part is the change in the depth of the shell's Kohn–Sham level without a hole, and its final-state part is the rest, which is negative where the hole is better screened. Satellites, multiplets and vibrations are left out.", "method": "Plane-wave PAW DFT in VASP 6.6.1, in r²SCAN, RPBE and PBEsol, all on that one structure, with a cutoff of 450 eV, real-space projectors, Gaussian smearing of 0.15 eV, a shifted 3×3 mesh, and the Coulomb kernel cut off across the vacuum. The PAW files are Si_GW, Co, B and Cl_GW. Each energy is the difference of two self-consistent total energies, with and without the hole (ΔSCF). The hole is spherical and has no spin, and the rest of the core is frozen. The runs have no spin. The electron goes to the Fermi level. Our own classical correction, for a charge and its mirror image with the calculated dipole, takes out the repulsion of the hole's periodic images. Charges are Bader's, from critic2, and count the hole's own. They're only a rough guide to a shift, since a hole makes its atom's basin swell, and the border between two atoms of one element moves easily. So a species' gain of Bader electrons overstates what the hole draws from the slab, most of all where its atom is bonded to the surface. A bond here is a distance within about 0.4 Å of the sum of two covalent radii.", "scale": "The calculation gives only differences, so each functional is made to match one measured line of each element, which no shift depends on: B 1s at 199.98 eV in BCl3 gas (as given by Beach, 1985); Cl 2p3/2 at 207.39 eV in HCl gas (as given by Beach, 1985); Co 2p3/2 at 778.06 eV from the Fermi level in CoTe₂ (as given by Shelke et al., 2025); Si 2p3/2 at 107.1 eV in SiH4 gas (our estimate from the 107.3 eV that Ozaki et al., 2016 give for Si 2p, which we take for the doublet's centre).", "known_errors": "Our lab check was on faces of metals, clean and with atoms or small molecules. r²SCAN missed 19 measured shifts of the substrate's own top atoms by 0.07 eV on average, or 20% of their mean size (RPBE by 0.06 eV and PBEsol by 0.06 eV), and by 0.1 at most, and had the right sign in 15 of the 15 of 0.2 eV or more. It missed 34 binding energies by 0.20 eV on average, or 0.05% (RPBE by 0.26 eV and PBEsol by 0.27 eV), and by 0.7 at most. In a change of those from one species or surface to another it missed by 0.29 eV, or 23% of the changes' mean size. That met our own marks. It had no case like this one, with such a species on this sort of substrate, so these values' errors may be larger. The scale of Co is set in a metallic crystal, and carries over to other materials less well. On such scales r²SCAN's binding energies of gases were off from measurements by -0.1 to +0.1 eV for Sn, -1.2 to -0.3 eV for Ti, -1.1 to -0.3 eV for Cr, +0.3 to +0.4 eV for Fe and +0.2 to +0.9 eV for Co (at most 0.3%), and no other element was tested. A distance between such a line and another element's has that error too, and shifts between like compounds should be surer. On the molecules by which we chose the PAW files, r²SCAN's shifts differed on average from those of all-electron PySCF, whose whole core relaxes, by 0.10 eV for B (3%; 5 molecules; 0.12 eV in the final-state part alone), 0.09 eV for Cl (3%; 7 molecules; 0.03 eV in the final-state part alone), 0.04 eV for Co (5%; 2 molecules; 0.17 eV in the final-state part alone) and 0.18 eV for Si (7%; 6 molecules; 0.11 eV in the final-state part alone). In tests on Al, Cu or Ru, a line moved by 0.02 eV on average and 0.07 at most with the holes twice as far apart, at the same coverage (6 holes, in PBEsol); by 0.01 eV on average and 0.02 at most with a finer k-mesh (6 holes, in PBEsol); by 0.04 eV on average and 0.14 at most with a cutoff of 600 eV and exact projectors (6 holes, in r²SCAN). At the top of a tall species the holes' distance moved one by 0.11 eV. No thicker slab of a metal was tested. No shift of a surface species from a free molecule was checked against measurements, and such a one also has the error of the face's vacuum level. The lines are for this coverage, and include the field of the species in the other cells. In three PBEsol tests outside metals, a quarter of the coverage moved a line by 0.14 to 0.37 eV, or 14 to 27% of the species' change to the vacuum level. A line also depends on its structure: bonds 0.02 Å shorter moved one molecule's Hf 4f by 0.22 eV.", "substrate": {"about": "Its own lines are of a hole in a supercell of 81 atoms of the bulk crystal, at the slab's calculated lattice. The scales' crystals have lattices of their own, so even a pure metal's line can differ a little from the one that sets its scale.", "binding_energy_eV": {"Co 2p3/2": {"r²SCAN": 778.54, "RPBE": 778.61, "PBEsol": 778.59}, "Si 2p3/2": {"r²SCAN": 99.39, "RPBE": 99.5, "PBEsol": 99.58}}, "clean_face's_work_function_eV": {"r²SCAN": 5.29, "RPBE": 5.06, "PBEsol": 5.2}, "work_function_with_the_species_in_r²SCAN_eV": 4.84}, "lines": [{"line": "B 1s", "atom": "B1", "which_is": "B in BCl3, bonded to 3 Cl, and to Co of the surface", "atoms_like_it_with_itself": 1, "bond_lengths_ang": {"Cl": [1.95, 1.96, 1.96], "surface Co": [2.01]}, "height_over_the_clean_face's_outermost_heavy_atom_ang": 1.4, "binding_energy_eV": {"r²SCAN": 191.85, "RPBE": 192.1, "PBEsol": 192.07}, "shifts": [{"from": "free BCl3's B bonded to 3 Cl", "eV": {"r²SCAN": -2.84, "RPBE": -2.82, "PBEsol": -2.71}, "initial-state_part_in_r²SCAN_eV": 0.13, "final-state_part_in_r²SCAN_eV": -2.97}], "in_r²SCAN": {"bader_charge_without_and_with_the_hole_e": [1.18, 0.11], "species'_gain_of_bader_electrons_with_the_hole": 0.94, "correction_for_the_hole's_images_already_included_eV": -0.01}}, {"line": "Cl 2p3/2", "atom": "Cl2", "which_is": "Cl in BCl3, bonded to B, and to Si of the surface", "atoms_like_it_with_itself": 3, "bond_lengths_ang": {"B": [1.96], "surface Si": [2.37]}, "height_over_the_clean_face's_outermost_heavy_atom_ang": 2.3, "binding_energy_eV": {"r²SCAN": 199.37, "RPBE": 199.38, "PBEsol": 199.41}, "shifts": [{"from": "free BCl3's Cl bonded to B", "eV": {"r²SCAN": -2.21, "RPBE": -2.34, "PBEsol": -2.25}, "initial-state_part_in_r²SCAN_eV": 0.91, "final-state_part_in_r²SCAN_eV": -3.12}], "in_r²SCAN": {"bader_charge_without_and_with_the_hole_e": [-0.69, -0.07], "species'_gain_of_bader_electrons_with_the_hole": 0.53, "correction_for_the_hole's_images_already_included_eV": -0.02}}, {"line": "Co 2p3/2", "atom": "Co3", "which_is": "surface Co bonded to 7 Si, and to B of the species", "atoms_like_it_with_itself": 1, "bond_lengths_ang": {"Si": "2.25 to 2.36", "species B": [2.01]}, "height_over_the_clean_face's_outermost_heavy_atom_ang": -0.6, "binding_energy_eV": {"r²SCAN": 778.93, "RPBE": 778.96, "PBEsol": 778.93}, "shifts": [{"from": "the substrate's own line", "eV": {"r²SCAN": 0.39, "RPBE": 0.35, "PBEsol": 0.34}, "initial-state_part_in_r²SCAN_eV": 0.34, "final-state_part_in_r²SCAN_eV": 0.05}], "in_r²SCAN": {"bader_charge_without_and_with_the_hole_e": [-1.14, -0.88], "correction_for_the_hole's_images_already_included_eV": 0.0}}, {"line": "Si 2p3/2", "atom": "Si4", "which_is": "surface Si bonded to 3 Co and 3 Si, and to Cl of the species", "atoms_like_it_with_itself": 3, "bond_lengths_ang": {"Co": [2.25, 2.25, 2.25], "Si": [2.57, 2.57, 2.58], "species Cl": [2.36]}, "height_over_the_clean_face's_outermost_heavy_atom_ang": -0.1, "binding_energy_eV": {"r²SCAN": 99.52, "RPBE": 99.58, "PBEsol": 99.67}, "shifts": [{"from": "the substrate's own line", "eV": {"r²SCAN": 0.13, "RPBE": 0.08, "PBEsol": 0.1}, "initial-state_part_in_r²SCAN_eV": 0.29, "final-state_part_in_r²SCAN_eV": -0.16}], "in_r²SCAN": {"bader_charge_without_and_with_the_hole_e": [0.83, -0.11], "correction_for_the_hole's_images_already_included_eV": 0.0}}], "agreement_of_the_functionals": {"shifts_whose_sign_they_agree_on": 3, "shifts_whose_sign_they_disagree_on": 0, "other_shifts_within_0.1_eV_of_zero_in_one_or_more": 1, "their_mean_span": "0.09 eV, or 6% of the shifts' mean size"}, "clean_face's_top_atoms'_binding_energies_in_r²SCAN_eV": ["Si bonded to 3 Co and 3 Si, 0.0 Å deep: 98.54", "Co bonded to 7 Si, 0.7 Å deep: 778.24", "Si bonded to 4 Co and 3 Si, 1.4 Å deep: 99.23", "Si bonded to 4 Co, 2.9 Å deep: 99.33"], "structure": {"about": "In Å, with z along the outward normal. The atoms with lines are numbered, and the rest of the species and the slab's nearest atoms follow.", "cell_ang": [[11.259, 0.0, 0.0], [-5.629, 9.75, 0.0], [0.0, 0.0, 20.0]], "atoms": ["B1 0.00 0.00 0.00", "Cl2 0.00 1.77 0.84", "Co3 0.00 0.00 -2.01", "Si4 1.89 -1.09 -1.49", "Cl 1.54 -0.88 0.84", "Cl -1.52 -0.89 0.84", "Co 1.87 -3.24 -2.14", "Co 3.74 0.00 -2.14", "Si 0.00 2.19 -1.49", "Si -1.90 -1.09 -1.49", "Si -1.88 1.08 -2.87", "Si 1.87 1.08 -2.87", "Si 0.00 -2.17 -2.87", "Si 0.00 0.00 -4.38", "Si 3.78 -2.18 -2.87"]}, "run_times": ["the ground state of a slab in VASP, in PBEsol and then RPBE and then r²SCAN (85 atoms): 1,525 s on 16 vCPUs (AMD EPYC).", "a core hole of a slab in VASP, in PBEsol and then RPBE and then r²SCAN, 4 runs (85 atoms): 1,093 to 1,454 s each on 16 vCPUs (AMD EPYC)."]}